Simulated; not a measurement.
{"formula": "Ba3SiBr2", "space_group": "Immm", "property": "band gap", "method": {"name": "HSE06, without phonons or spin–orbit coupling, but for the values that name the coupling", "program": "dft", "known_error": "In our tests on 27 semiconductors to which it gave under 1 eV, HSE06 missed the measured gap by 0.2 eV on average."}, "notes": ["The change that spin–orbit coupling makes to the gap is from HSE06 made self-consistent with it.", "Coordinates of k are in the reciprocal axes of the conventional cell."], "caution": "Some of these results are doubtful; see the notes after them.", "values": {"band_gap_eV": 0.21, "gap_type": "indirect", "valence_top_at": "Γ", "conduction_bottom_at": "zone-boundary point k = (0.5, 0, 0.5)", "least_direct_gap_eV": 0.27, "least_direct_gap_at": "zone-boundary point k = (0.5, 0, 0.5)", "band_gap_with_spin_orbit_eV": 0.21, "least_direct_gap_with_spin_orbit_eV": 0.27}, "structure": {"cell": {"a": 4.83, "b": 6.663, "c": 14.326}, "sites": [["Ba", "2a", 0, 0, 0], ["Ba", "4i", 0, 0, 0.3493], ["Si", "2d", 0.5, 0, 0.5], ["Br", "4j", 0.5, 0, 0.17]], "relaxed_in": "r²SCAN+rVV10", "starting_structure": "a calculated one, made by putting other elements into a structure from the Materials Project or the Crystallography Open Database and relaxing it with the learned potential PET-OMat"}, "ground_state": {"method": "r²SCAN+rVV10", "program": "dft", "energy_above_hull_meV_per_atom": 0, "band_gap_eV": 0.0, "magnetic_order": "none"}, "notes_on_the_results": {"notes": ["In so narrow a gap the coupling may have inverted the bands, which this calculation doesn't check.", "The remaining notes are on the crystal's structure and ground state.", "The ground state's bands, in r²SCAN+rVV10, touch or overlap only slightly, and that functional can close a real gap."]}, "run_times": {"this_property": ["HSE06 single point with band energies, 9 runs (6 atoms): from 8 s (48 k-points, bands at 6 k-points) to 24 s (72 k-points, bands at 5 k-points) on 16 vCPUs, summing to 2.1 min.", "r²SCAN+SOC single point with band energies (6 atoms, 135 k-points, with a search for the band edges over many further k-points): 13 s on 16 vCPUs (Intel Xeon).", "HSE06+SOC single point with band energies, 3 runs (6 atoms, 48 k-points): from 56 s to 2.2 min (both of those: bands at 5 k-points) on 16 vCPUs, summing to 4.5 min.", "r²SCAN single point, 2 runs (6 atoms): 6 s (48 k-points) and 19 s (432 k-points) on 4 vCPUs (Intel Xeon).", "r²SCAN single point with band energies, 2 runs (6 atoms, 192 k-points): 13 s (bands at 175 k-points) and 22 s (bands at 597 k-points) on 16 vCPUs (Intel Xeon).", "r²SCAN single point with band energies (6 atoms, 192 k-points, bands at 22 k-points): 17 s on 4 vCPUs (Intel Xeon).", "Together these used 2.0 vCPU-hours."]}}